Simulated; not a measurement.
{"formula": "AgMg3Cl8", "space_group": "C2/m", "property": "relaxed structure and formation energy", "method": {"name": "r²SCAN+rVV10", "program": "dft", "known_error": "On layered crystals in our tests, it missed measured formation enthalpies by 0.08 eV per atom and volumes by 1.9% on average. Its competing phases and elements may have used any of our builds. Put on one zero, their energies agreed within 0.13 meV per atom in nine of ten, but about one magnetic run in fifty ended in another state."}, "notes": ["The hull is built from a list of measured and predicted phases of these elements, in the same method. Most of those were relaxed by a learned potential and then loosely by DFT, which in a few left the potential's cell as it was.", "In our tests the cohesive energies of 22 transition metals missed by 0.4 eV per atom on average, and a compound carries its elements' errors in proportion.", "A label such as Mg1 counts that element's sites, in the structure's order.", "The formation energy is relative to fcc Ag, hcp Mg and Cl₂ molecules.", "Our list of phases has no other structure of this formula, so none was compared.", "Its gap is called direct or indirect in the zone of the magnetic cell, which is twice as large as the crystal's primitive cell and folds its bands.", "Without a U, the gap in r²SCAN+rVV10 of a compound with moments on an open d shell can be several times too narrow.", "r²SCAN+rVV10 can choose the wrong magnetic order, or give one to a crystal that really has none."], "caution": "Some of these results are doubtful; see the notes after them.", "structure": {"cell": {"a": 12.928, "b": 7.194, "c": 7.126, "beta": 125.44}, "sites": [["Ag", "2a", 0, 0, 0], ["Mg", "2b", 0, 0.5, 0], ["Mg", "4e", 0.25, 0.25, 0], ["Cl", "4i", 0.2662, 0, 0.2484], ["Cl", "4i", 0.261, 0, 0.7645], ["Cl", "8j", 0.0074, 0.2482, 0.7649]], "relaxed_in": "r²SCAN+rVV10", "before_relaxation": {"source": "a calculated one from the Alexandria database", "space_group": "C2/m", "cell": {"a": 12.784, "b": 7.441, "c": 7.833, "beta": 124.05}, "sites": [["Ag", "2a", 0, 0, 0], ["Mg", "2b", 0, 0.5, 0], ["Mg", "4e", 0.25, 0.25, 0], ["Cl", "4i", 0.2441, 0, 0.214], ["Cl", "4i", 0.26, 0, 0.7878], ["Cl", "8j", 0.0132, 0.2619, 0.7836]]}}, "values": {"formation_energy_eV_per_atom": -1.798, "energy_above_hull_meV_per_atom": 18, "cohesive_energy_eV_per_atom": 3.39, "band_gap_eV": 0.43, "gap_is_direct": false, "least_direct_gap_eV": 0.51, "density_g_per_cm3": 2.86, "volume_Å3_per_atom": 22.5, "magnetic_order": "antiferromagnetic", "kind_of_order_is_decided_in_this_method": true, "net_moment_μB_per_formula_unit": 0.0, "dimensions_of_bonding": 2, "is_polar": false, "nearest_neighbours_Å": {"Mg–Cl": 2.45, "Ag–Cl": 2.49}, "neighbours": {"Ag": "6 Cl (4 at 2.49 and 2 at 2.81 Å) [AgCl₆ octahedron, uneven bonds, angles 85 to 95°]", "Mg1": "6 Cl (4 at 2.51 and 2 at 2.52 Å) [MgCl₆ octahedron, angles 86 to 94°]", "Mg2": "6 Cl (2 at 2.45, 2 at 2.52 and 2 at 2.56 Å) [MgCl₆ octahedron, angles 85 to 95°]", "Cl1": "2 Mg at 2.45 Å (95° apart) and 1 Ag at 2.81 Å", "Cl2": "3 Mg at 2.52 Å", "Cl3": "1 Ag at 2.49 Å and 2 Mg at 2.51 and 2.56 Å"}, "shortest_distances_of_other_pairs_Å": {"Ag–Mg": 3.6, "Mg–Mg": 3.6}, "lowest_mixture_of_other_formulas": [{"formula": "MgCl2", "space_group": "R-3m", "share_of_atoms": 0.75, "formation_energy_eV_per_atom": -2.229, "structure_is_from": "the Materials Project"}, {"formula": "Ag3Cl5", "space_group": "C2/m", "share_of_atoms": 0.222, "formation_energy_eV_per_atom": -0.621, "structure_is_by_analogy": true}, {"formula": "Cl2", "space_group": "Cmce", "share_of_atoms": 0.028, "formation_energy_eV_per_atom": -0.207, "structure_is_from": "the Materials Project"}], "energy_above_that_mixture_meV_per_atom": 18}, "notes_on_the_results": {"notes": ["DFT reaches this structure both by itself and after a learned potential has taken the relaxation's first steps. No distortion of lower symmetry was looked for, except any that an order of spins or orbitals brings, so the crystal may be unstable against one.", "Through its 6 Cl, Ag shares edges with 6 Mg. Through its 6 Cl, each Mg shares edges with 2 Ag and 4 Mg.", "The strongest bonds, judged by their lengths, form layers, and the shortest contact between those is Cl–Cl at 3.64 Å.", "Against the structure on which the magnetic orders were first compared, the lowest one's relaxation strains the crystal by up to 2.2% and shifts atoms by up to 0.12 Å."]}, "run_times": {"relaxation_and_ground_state": ["The learned potential PET-MAD, first guess at the structure, which DFT may not use (12 atoms): 14 s on 4 vCPUs (AMD EPYC).", "r²SCAN+rVV10 single point, 2 runs (12 atoms, spin-polarised): 15 s (3×3×3 k-mesh) and 19 s (36 k-points) on 4 vCPUs (AMD EPYC).", "r²SCAN+rVV10 single point, 21 runs (light settings): from 6 s (12 atoms, 5×5×5 k-mesh) to 35 s (48 atoms, 36 k-points, spin-polarised) on 16 vCPUs (AMD EPYC), summing to 4.1 min.", "r²SCAN+rVV10 relaxation, 10 runs (spin-polarised): from 8 s (12 atoms, 60 k-points, 2 steps) to 1.9 min (24 atoms, 192 k-points, 5 steps) on 16 vCPUs (AMD EPYC), summing to 6.8 min.", "r²SCAN+rVV10 single point with band energies, 2 runs (24 atoms, 192 k-points, spin-polarised): 71 s (bands at 91 k-points) and 72 s (bands at 142 k-points) on 16 vCPUs (AMD EPYC).", "Together these used 3.6 vCPU-hours."]}}